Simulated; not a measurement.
{"material": "amorphous Al₂O₃ on GaN", "family": "amorphous insulators on GaN and silicon carbide", "design": {"channel": "GaN", "host": "Al", "guest": "Al", "share": 0.1, "nitrogen": 0}, "what": "one periodic stack of amorphous Al₂O₃ and GaN(0001), with two interfaces", "formula": "Al52Ga120H18N120O87", "method": "Quenched from the melt with the learned potential PET-MAD, and partly relaxed in r²SCAN with the channel's inner planes held. The barriers use this stack's line-up, HSE06 edges for the channel, and dielectric-dependent PBE0 edges for the vibrating glass. The channel is two mirrored halves, whose backs are capped with hydrogen and face each other across a gap.", "check_against_measurements": {"summary": "Barriers for holes were compared with 18 photoemission values from three groups, mostly of simple oxides on GaN. A change of insulator within one group's values was 0.63 eV off, against 1.03 eV for predicting no change, but among the metal oxides alone it was hardly better than predicting no change. Barriers for electrons failed the same check (1.6 eV off, no better than no change), and oxynitrides, the interface's own dipole and the other properties are unchecked.", "properties": {"barrier for holes": {"bar": "missed, with an error in a change of 0.63 eV, where 0.5 was allowed and predicting no change gives 1.03", "least_change_taken_as_resolved": "0.65 eV"}}, "failed": {"barrier for electrons": "an error in a change of 1.63 eV, against a bar of 0.50 and 1.60 for predicting no change"}}, "caveats": ["The hybrid's gaps of these glasses can miss those of real films by about 2 eV either way. Silica's is 9.9 eV against a measured 8.9 (Afanas'ev and Stesmans, 2000), and MgO's barriers on GaN are 2.3 eV for holes and 0.1 for electrons, against a measured 1.2 and 2.8 (Supardan and colleagues, 2019)."], "caution": "Some of these results are doubtful; see the notes after them.", "against_photoemission": "In this design's mean, the insulator's conduction edge over the channel's valence edge is 0.30 eV above the median of 3 series of measurements (whose values span 0.8 eV), and the barrier for holes is within 0.1 eV of the median of 2 series of measurements (whose values span 0.8 eV).", "quench_ps": 13.8, "barriers_ev": {"electrons": 2.095, "holes": 2.001}, "r2scan_gap_at_one_k_point_ev": 2.123, "largest_force_left_ev_angstrom": 0.121, "structure_from_learned_potential": {"lattice_angstrom": [[9.567, 5.524, 0.0], [-9.567, 5.524, 0.0], [0.0, 0.0, 45.445]], "sites_fractional": [["Ga", 0.0016, 0.5017, 0.6151], ["Ga", 0.1676, 0.8351, 0.6186], ["Ga", 0.0085, 0.0046, 0.6168], ["Ga", 0.175, 0.3427, 0.6192], ["Ga", 0.3384, 0.6703, 0.616], ["Ga", 0.338, 0.1669, 0.6178], ["Ga", 0.5044, 0.5045, 0.6167], ["Ga", 0.6749, 0.8448, 0.6174], ["Ga", 0.5032, 0.0003, 0.6142], ["Ga", 0.6656, 0.3332, 0.6143], ["Ga", 0.8325, 0.6658, 0.6181], ["Ga", 0.8348, 0.1774, 0.6188], ["N", 0.1709, 0.6707, 0.6035], ["N", 0.333, 0.999, 0.603], ["N", 0.1738, 0.1731, 0.6047], ["N", 0.3385, 0.5043, 0.6028], ["N", 0.5059, 0.8357, 0.6022], ["N", 0.4977, 0.3351, 0.6023], ["N", 0.6718, 0.6746, 0.6041], ["N", 0.8429, 0.0113, 0.6043], ["N", 0.6675, 0.1682, 0.6016], ["N", 0.8327, 0.5012, 0.6022], ["N", 0.9994, 0.833, 0.6037], ["N", 0.0069, 0.3371, 0.6035], ["Ga", 0.1676, 0.6678, 0.5603], ["Ga", 0.3326, 0.9996, 0.5601], ["Ga", 0.1681, 0.1683, 0.5608], ["Ga", 0.3336, 0.5, 0.5602], ["Ga", 0.5009, 0.8332, 0.5596], ["Ga", 0.4989, 0.3333, 0.5598], ["Ga", 0.6677, 0.668, 0.5606], ["Ga", 0.8348, 0.002, 0.5608], ["Ga", 0.6674, 0.1669, 0.5594], ["Ga", 0.8332, 0.5005, 0.5597], ["Ga", 0.9997, 0.8328, 0.5605], ["Ga", 0.0011, 0.3332, 0.5605], ["N", 0.0, 0.5, 0.5462], ["N", 0.1667, 0.8333, 0.5462], ["N", 0.0, 0.0, 0.5462], ["N", 0.1667, 0.3333, 0.5462], ["N", 0.3333, 0.6667, 0.5462], ["N", 0.3333, 0.1667, 0.5462], ["N", 0.5, 0.5, 0.5462], ["N", 0.6667, 0.8333, 0.5462], ["N", 0.5, 0.0, 0.5462], ["N", 0.6667, 0.3333, 0.5462], ["N", 0.8333, 0.6667, 0.5462], ["N", 0.8333, 0.1667, 0.5462], ["Ga", 0.0, 0.5, 0.5031], ["Ga", 0.1667, 0.8333, 0.5031], ["Ga", 0.0, 0.0, 0.5031], ["Ga", 0.1667, 0.3333, 0.5031], ["Ga", 0.3333, 0.6667, 0.5031], ["Ga", 0.3333, 0.1667, 0.5031], ["Ga", 0.5, 0.5, 0.5031], ["Ga", 0.6667, 0.8333, 0.5031], ["Ga", 0.5, 0.0, 0.5031], ["Ga", 0.6667, 0.3333, 0.5031], ["Ga", 0.8333, 0.6667, 0.5031], ["Ga", 0.8333, 0.1667, 0.5031], ["N", 0.1667, 0.6667, 0.489], ["N", 0.3333, 1.0, 0.489], ["N", 0.1667, 0.1667, 0.489], ["N", 0.3333, 0.5, 0.489], ["N", 0.5, 0.8333, 0.489], ["N", 0.5, 0.3333, 0.489], ["N", 0.6667, 0.6667, 0.489], ["N", 0.8333, 1.0, 0.489], ["N", 0.6667, 0.1667, 0.489], ["N", 0.8333, 0.5, 0.489], ["N", 0.0, 0.8333, 0.489], ["N", 1.0, 0.3333, 0.489], ["Ga", 0.1667, 0.6667, 0.4459], ["Ga", 0.3333, 1.0, 0.4459], ["Ga", 0.1667, 0.1667, 0.4459], ["Ga", 0.3333, 0.5, 0.4459], ["Ga", 0.5, 0.8333, 0.4459], ["Ga", 0.5, 0.3333, 0.4459], ["Ga", 0.6667, 0.6667, 0.4459], ["Ga", 0.8333, 1.0, 0.4459], ["Ga", 0.6667, 0.1667, 0.4459], ["Ga", 0.8333, 0.5, 0.4459], ["Ga", 0.0, 0.8333, 0.4459], ["Ga", 1.0, 0.3333, 0.4459], ["N", 0.0, 0.5, 0.4319], ["N", 0.1667, 0.8333, 0.4319], ["N", 0.0, 0.0, 0.4319], ["N", 0.1667, 0.3333, 0.4319], ["N", 0.3333, 0.6667, 0.4319], ["N", 0.3333, 0.1667, 0.4319], ["N", 0.5, 0.5, 0.4319], ["N", 0.6667, 0.8333, 0.4319], ["N", 0.5, 0.0, 0.4319], ["N", 0.6667, 0.3333, 0.4319], ["N", 0.8333, 0.6667, 0.4319], ["N", 0.8333, 0.1667, 0.4319], ["Ga", 0.0, 0.5, 0.3888], ["Ga", 0.1667, 0.8333, 0.3888], ["Ga", 0.0, 0.0, 0.3888], ["Ga", 0.1667, 0.3333, 0.3888], ["Ga", 0.3333, 0.6667, 0.3888], ["Ga", 0.3333, 0.1667, 0.3888], ["Ga", 0.5, 0.5, 0.3888], ["Ga", 0.6667, 0.8333, 0.3888], ["Ga", 0.5, 0.0, 0.3888], ["Ga", 0.6667, 0.3333, 0.3888], ["Ga", 0.8333, 0.6667, 0.3888], ["Ga", 0.8333, 0.1667, 0.3888], ["N", 0.1667, 0.6667, 0.3747], ["N", 0.3333, 1.0, 0.3747], ["N", 0.1667, 0.1667, 0.3747], ["N", 0.3333, 0.5, 0.3747], ["N", 0.5, 0.8333, 0.3747], ["N", 0.5, 0.3333, 0.3747], ["N", 0.6667, 0.6667, 0.3747], ["N", 0.8333, 1.0, 0.3747], ["N", 0.6667, 0.1667, 0.3747], ["N", 0.8333, 0.5, 0.3747], ["N", 0.0, 0.8333, 0.3747], ["N", 1.0, 0.3333, 0.3747], ["H", 0.3333, 1.0, 0.3523], ["H", 0.1667, 0.1667, 0.3523], ["H", 0.3333, 0.5, 0.3523], ["H", 0.5, 0.8333, 0.3523], ["H", 0.6667, 0.6667, 0.3523], ["H", 0.6667, 0.1667, 0.3523], ["H", 0.8333, 0.5, 0.3523], ["H", 0.0, 0.8333, 0.3523], ["H", 1.0, 0.3333, 0.3523], ["Ga", 0.9997, 0.4958, 0.0017], ["Ga", 0.1643, 0.8266, 0.0002], ["Ga", 1.0, 0.0009, 0.9988], ["Ga", 0.1701, 0.3291, 0.9963], ["Ga", 0.3321, 0.6649, 0.0016], ["Ga", 0.333, 0.1626, 0.0019], ["Ga", 0.4991, 0.4996, 0.0019], ["Ga", 0.6646, 0.8312, 0.9999], ["Ga", 0.4979, 0.9961, 0.0017], ["Ga", 0.6716, 0.3323, 0.001], ["Ga", 0.8286, 0.6587, 0.9966], ["Ga", 0.8298, 0.1591, 0.9989], ["N", 0.1649, 0.6628, 0.0154], ["N", 0.3301, 0.9953, 0.0147], ["N", 0.1688, 0.1667, 0.0142], ["N", 0.3301, 0.4968, 0.0141], ["N", 0.4978, 0.8307, 0.0155], ["N", 0.5024, 0.3309, 0.0142], ["N", 0.6692, 0.6652, 0.0134], ["N", 0.8313, 0.9964, 0.0143], ["N", 0.6657, 0.1621, 0.0144], ["N", 0.8356, 0.5016, 0.0146], ["N", 0.9954, 0.8279, 0.0115], ["N", 0.0008, 0.3266, 0.0119], ["Ga", 0.1668, 0.6666, 0.0577], ["Ga", 0.3329, 0.9993, 0.0575], ["Ga", 0.1666, 0.1672, 0.0568], ["Ga", 0.332, 0.499, 0.057], ["Ga", 0.5001, 0.833, 0.0577], ["Ga", 0.5006, 0.3328, 0.0573], ["Ga", 0.6681, 0.6671, 0.0567], ["Ga", 0.8331, 0.9997, 0.0568], ["Ga", 0.6671, 0.166, 0.0572], ["Ga", 0.8338, 0.5013, 0.0572], ["Ga", 0.9987, 0.8324, 0.0558], ["Ga", 0.0006, 0.3317, 0.0561], ["N", 0.0, 0.5, 0.0712], ["N", 0.1667, 0.8333, 0.0712], ["N", 0.0, 0.0, 0.0712], ["N", 0.1667, 0.3333, 0.0712], ["N", 0.3333, 0.6667, 0.0712], ["N", 0.3333, 0.1667, 0.0712], ["N", 0.5, 0.5, 0.0712], ["N", 0.6667, 0.8333, 0.0712], ["N", 0.5, 0.0, 0.0712], ["N", 0.6667, 0.3333, 0.0712], ["N", 0.8333, 0.6667, 0.0712], ["N", 0.8333, 0.1667, 0.0712], ["Ga", 0.0, 0.5, 0.1143], ["Ga", 0.1667, 0.8333, 0.1143], ["Ga", 0.0, 0.0, 0.1143], ["Ga", 0.1667, 0.3333, 0.1143], ["Ga", 0.3333, 0.6667, 0.1143], ["Ga", 0.3333, 0.1667, 0.1143], ["Ga", 0.5, 0.5, 0.1143], ["Ga", 0.6667, 0.8333, 0.1143], ["Ga", 0.5, 0.0, 0.1143], ["Ga", 0.6667, 0.3333, 0.1143], ["Ga", 0.8333, 0.6667, 0.1143], ["Ga", 0.8333, 0.1667, 0.1143], ["N", 0.1667, 0.6667, 0.1284], ["N", 0.3333, 1.0, 0.1284], ["N", 0.1667, 0.1667, 0.1284], ["N", 0.3333, 0.5, 0.1284], ["N", 0.5, 0.8333, 0.1284], ["N", 0.5, 0.3333, 0.1284], ["N", 0.6667, 0.6667, 0.1284], ["N", 0.8333, 1.0, 0.1284], ["N", 0.6667, 0.1667, 0.1284], ["N", 0.8333, 0.5, 0.1284], ["N", 0.0, 0.8333, 0.1284], ["N", 1.0, 0.3333, 0.1284], ["Ga", 0.1667, 0.6667, 0.1714], ["Ga", 0.3333, 1.0, 0.1714], ["Ga", 0.1667, 0.1667, 0.1714], ["Ga", 0.3333, 0.5, 0.1714], ["Ga", 0.5, 0.8333, 0.1714], ["Ga", 0.5, 0.3333, 0.1714], ["Ga", 0.6667, 0.6667, 0.1714], ["Ga", 0.8333, 1.0, 0.1714], ["Ga", 0.6667, 0.1667, 0.1714], ["Ga", 0.8333, 0.5, 0.1714], ["Ga", 0.0, 0.8333, 0.1714], ["Ga", 1.0, 0.3333, 0.1714], ["N", 0.0, 0.5, 0.1855], ["N", 0.1667, 0.8333, 0.1855], ["N", 0.0, 0.0, 0.1855], ["N", 0.1667, 0.3333, 0.1855], ["N", 0.3333, 0.6667, 0.1855], ["N", 0.3333, 0.1667, 0.1855], ["N", 0.5, 0.5, 0.1855], ["N", 0.6667, 0.8333, 0.1855], ["N", 0.5, 0.0, 0.1855], ["N", 0.6667, 0.3333, 0.1855], ["N", 0.8333, 0.6667, 0.1855], ["N", 0.8333, 0.1667, 0.1855], ["Ga", 0.0, 0.5, 0.2286], ["Ga", 0.1667, 0.8333, 0.2286], ["Ga", 0.0, 0.0, 0.2286], ["Ga", 0.1667, 0.3333, 0.2286], ["Ga", 0.3333, 0.6667, 0.2286], ["Ga", 0.3333, 0.1667, 0.2286], ["Ga", 0.5, 0.5, 0.2286], ["Ga", 0.6667, 0.8333, 0.2286], ["Ga", 0.5, 0.0, 0.2286], ["Ga", 0.6667, 0.3333, 0.2286], ["Ga", 0.8333, 0.6667, 0.2286], ["Ga", 0.8333, 0.1667, 0.2286], ["N", 0.1667, 0.6667, 0.2427], ["N", 0.3333, 1.0, 0.2427], ["N", 0.1667, 0.1667, 0.2427], ["N", 0.3333, 0.5, 0.2427], ["N", 0.5, 0.8333, 0.2427], ["N", 0.5, 0.3333, 0.2427], ["N", 0.6667, 0.6667, 0.2427], ["N", 0.8333, 1.0, 0.2427], ["N", 0.6667, 0.1667, 0.2427], ["N", 0.8333, 0.5, 0.2427], ["N", 0.0, 0.8333, 0.2427], ["N", 1.0, 0.3333, 0.2427], ["H", 0.3333, 1.0, 0.2651], ["H", 0.1667, 0.1667, 0.2651], ["H", 0.3333, 0.5, 0.2651], ["H", 0.5, 0.8333, 0.2651], ["H", 0.6667, 0.6667, 0.2651], ["H", 0.6667, 0.1667, 0.2651], ["H", 0.8333, 0.5, 0.2651], ["H", 0.0, 0.8333, 0.2651], ["H", 1.0, 0.3333, 0.2651], ["O", 0.905, 0.3792, 0.8081], ["Al", 0.4712, 0.9864, 0.8938], ["O", 0.1891, 0.5438, 0.753], ["O", 0.8247, 0.9369, 0.9119], ["O", 0.5095, 0.2163, 0.8718], ["Al", 0.3703, 0.3182, 0.944], ["Al", 0.8616, 0.8338, 0.7389], ["O", 0.9852, 0.5134, 0.6551], ["Al", 0.337, 0.5426, 0.746], ["O", 0.3388, 0.1222, 0.6592], ["O", 0.8092, 0.14, 0.9572], ["Al", 0.5617, 0.3141, 0.837], ["Al", 0.6166, 0.5883, 0.7755], ["Al", 0.8626, 0.0977, 0.7309], ["O", 0.4216, 0.8895, 0.7056], ["O", 0.0195, 0.5201, 0.9613], ["O", 0.9781, 0.9104, 0.8182], ["Al", 0.3573, 0.3447, 0.7912], ["Al", 0.9172, 0.7485, 0.8385], ["Al", 0.3689, 0.3171, 0.7282], ["O", 0.3293, 0.6892, 0.9609], ["Al", 0.994, 0.6611, 0.6722], ["Al", 0.4013, 0.5526, 0.6769], ["O", 0.523, 0.7155, 0.6983], ["O", 0.2226, 0.5435, 0.9124], ["O", 0.0212, 0.1689, 0.8057], ["O", 0.4911, 0.4843, 0.9619], ["O", 0.9348, 0.0078, 0.75], ["O", 0.6784, 0.9842, 0.7279], ["O", 0.696, 0.748, 0.7545], ["O", 0.9242, 0.042, 0.8602], ["Al", 0.167, 0.022, 0.8138], ["O", 0.5096, 0.3342, 0.8005], ["O", 0.9431, 0.13, 0.6963], ["Al", 0.4524, 0.327, 0.8887], ["O", 0.9957, 0.224, 0.913], ["O", 0.4989, 0.9637, 0.8554], ["Al", 0.7004, 0.2777, 0.8823], ["O", 0.3401, 0.1534, 0.9601], ["Al", 0.8619, 0.9658, 0.6769], ["Al", 0.8823, 0.4913, 0.8298], ["Al", 0.6558, 0.4736, 0.6757], ["Al", 0.5341, 0.1933, 0.7799], ["O", 0.0236, 0.0063, 0.6585], ["O", 0.2151, 0.3374, 0.9561], ["O", 0.4792, 0.005, 0.7663], ["O", 0.0897, 0.662, 0.7048], ["Al", 0.2422, 0.8232, 0.7112], ["O", 0.3105, 0.4568, 0.7104], ["O", 0.8169, 0.3733, 0.9121], ["Al", 0.8694, 0.327, 0.7724], ["Al", 0.8873, 0.0106, 0.8224], ["O", 0.0233, 0.387, 0.7025], ["O", 0.6324, 0.8231, 0.961], ["Al", 0.9027, 0.0673, 0.9372], ["O", 0.4551, 0.2362, 0.7485], ["O", 0.1604, 0.0386, 0.775], ["O", 0.4572, 0.8247, 0.9091], ["O", 0.6063, 0.6252, 0.9046], ["Al", 0.1688, 0.6543, 0.9422], ["O", 0.6944, 0.8995, 0.6577], ["O", 0.5237, 0.5166, 0.6576], ["O", 0.3804, 0.6862, 0.656], ["Al", 0.8825, 0.3664, 0.6786], ["O", 0.6941, 0.2549, 0.7574], ["O", 0.2133, 0.3828, 0.6589], ["Al", 0.5106, 0.1493, 0.6702], ["Al", 0.878, 0.6007, 0.7686], ["O", 0.1898, 0.8273, 0.9596], ["O", 0.0972, 0.33, 0.8608], ["O", 0.1844, 0.9489, 0.7124], ["O", 0.0066, 0.0402, 0.9608], ["Al", 0.0676, 0.1527, 0.7693], ["O", 0.4414, 0.647, 0.8595], ["O", 0.5406, 0.3666, 0.9225], ["Al", 0.5474, 0.0375, 0.7299], ["O", 0.1342, 0.8214, 0.6589], ["O", 0.7052, 0.5123, 0.7565], ["O", 0.7849, 0.433, 0.699], ["O", 0.7678, 0.7442, 0.8565], ["O", 0.2544, 0.2054, 0.8224], ["O", 0.2341, 0.2858, 0.7596], ["O", 0.5084, 0.9974, 0.6552], ["Al", 0.9402, 0.1974, 0.8753], ["O", 0.8591, 0.6181, 0.8067], ["O", 0.3658, 0.7553, 0.8096], ["Al", 0.8806, 0.8888, 0.882], ["Al", 0.3247, 0.9922, 0.9459], ["Al", 0.0866, 0.7376, 0.8823], ["Al", 0.6397, 0.3483, 0.7294], ["Al", 0.3351, 0.8535, 0.8379], ["O", 0.7959, 0.6066, 0.9535], ["O", 0.5737, 0.1715, 0.7061], ["O", 0.5711, 0.6326, 0.8088], ["O", 0.5379, 0.4032, 0.7064], ["O", 0.6225, 0.126, 0.9094], ["O", 0.8217, 0.63, 0.6597], ["O", 0.0399, 0.6496, 0.916], ["Al", 0.1734, 0.3622, 0.9181], ["Al", 0.1814, 0.0507, 0.6814], ["O", 0.9347, 0.4929, 0.7541], ["O", 0.736, 0.4032, 0.8522], ["O", 0.4498, 0.4839, 0.7598], ["O", 0.9424, 0.2346, 0.7555], ["O", 0.781, 0.1896, 0.863], ["Al", 0.0638, 0.521, 0.7286], ["Al", 0.73, 0.2234, 0.9384], ["O", 0.5121, 0.4365, 0.8571], ["O", 0.2164, 0.2018, 0.7027], ["O", 0.4788, 0.9831, 0.9601], ["O", 0.3207, 0.9762, 0.9083], ["Al", 0.5119, 0.8471, 0.674], ["Al", 0.1278, 0.3019, 0.6932], ["Al", 0.144, 0.9113, 0.7514], ["O", 0.7307, 0.3432, 0.9631], ["O", 0.6191, 0.3178, 0.6539], ["Al", 0.5916, 0.6179, 0.8668], ["O", 0.7289, 0.9975, 0.8147], ["O", 0.9669, 0.7702, 0.7521], ["O", 0.3009, 0.3132, 0.9065], ["Al", 0.5976, 0.7946, 0.7316], ["O", 0.5883, 0.1746, 0.8162], ["O", 0.9895, 0.6388, 0.851], ["Al", 0.1579, 0.2967, 0.8294], ["Al", 0.8822, 0.5134, 0.9384], ["Al", 0.4924, 0.8302, 0.9472], ["O", 0.2919, 0.4482, 0.8108], ["Al", 0.4179, 0.6255, 0.8204], ["Al", 0.3706, 0.8186, 0.7727], ["O", 0.2495, 0.9283, 0.8212], ["Al", 0.6577, 0.0796, 0.8347], ["Al", 0.6276, 0.5483, 0.9353], ["O", 0.0167, 0.8494, 0.875], ["O", 0.8217, 0.2215, 0.6565], ["Al", 0.3438, 0.6734, 0.8879], ["O", 0.2316, 0.8149, 0.752], ["O", 0.2488, 0.7466, 0.8692], ["O", 0.8262, 0.8395, 0.7029], ["O", 0.4471, 0.7318, 0.7538]]}, "structure_after_r2scan": {"lattice_angstrom": [[9.567, 5.524, 0.0], [-9.567, 5.524, 0.0], [0.0, 0.0, 45.445]], "sites_fractional": [["Ga", 0.9999, 0.5009, 0.6161], ["Ga", 0.1656, 0.8339, 0.6192], ["Ga", 0.0063, 0.0035, 0.6175], ["Ga", 0.1734, 0.3421, 0.6198], ["Ga", 0.3373, 0.6696, 0.6167], ["Ga", 0.3361, 0.1662, 0.6185], ["Ga", 0.5025, 0.5037, 0.6175], ["Ga", 0.6732, 0.8441, 0.6182], ["Ga", 0.5014, 0.9995, 0.615], ["Ga", 0.664, 0.3323, 0.6151], ["Ga", 0.8309, 0.6647, 0.6187], ["Ga", 0.8331, 0.1769, 0.6195], ["N", 0.1693, 0.6695, 0.6039], ["N", 0.3314, 0.9984, 0.6034], ["N", 0.172, 0.1721, 0.6051], ["N", 0.3371, 0.5036, 0.6031], ["N", 0.5047, 0.8353, 0.6025], ["N", 0.4962, 0.3344, 0.6028], ["N", 0.6701, 0.6739, 0.6044], ["N", 0.841, 0.0105, 0.6046], ["N", 0.6657, 0.1676, 0.602], ["N", 0.8312, 0.5002, 0.6026], ["N", 0.9978, 0.8323, 0.604], ["N", 0.0054, 0.3368, 0.6039], ["Ga", 0.1675, 0.6678, 0.5607], ["Ga", 0.3325, 0.9996, 0.5605], ["Ga", 0.168, 0.1683, 0.5612], ["Ga", 0.3336, 0.4999, 0.5605], ["Ga", 0.5009, 0.8333, 0.5599], ["Ga", 0.4987, 0.3332, 0.5602], ["Ga", 0.6677, 0.668, 0.5609], ["Ga", 0.8347, 0.0021, 0.5611], ["Ga", 0.6673, 0.1669, 0.5598], ["Ga", 0.8331, 0.5005, 0.56], ["Ga", 0.9995, 0.8327, 0.5608], ["Ga", 0.001, 0.3332, 0.5609], ["N", 0.0, 0.5, 0.5462], ["N", 0.1667, 0.8333, 0.5462], ["N", 0.0, 0.0, 0.5462], ["N", 0.1667, 0.3333, 0.5462], ["N", 0.3333, 0.6667, 0.5462], ["N", 0.3333, 0.1667, 0.5462], ["N", 0.5, 0.5, 0.5462], ["N", 0.6667, 0.8333, 0.5462], ["N", 0.5, 0.0, 0.5462], ["N", 0.6667, 0.3333, 0.5462], ["N", 0.8333, 0.6667, 0.5462], ["N", 0.8333, 0.1667, 0.5462], ["Ga", 0.0, 0.5, 0.5031], ["Ga", 0.1667, 0.8333, 0.5031], ["Ga", 0.0, 0.0, 0.5031], ["Ga", 0.1667, 0.3333, 0.5031], ["Ga", 0.3333, 0.6667, 0.5031], ["Ga", 0.3333, 0.1667, 0.5031], ["Ga", 0.5, 0.5, 0.5031], ["Ga", 0.6667, 0.8333, 0.5031], ["Ga", 0.5, 0.0, 0.5031], ["Ga", 0.6667, 0.3333, 0.5031], ["Ga", 0.8333, 0.6667, 0.5031], ["Ga", 0.8333, 0.1667, 0.5031], ["N", 0.1667, 0.6667, 0.489], ["N", 0.3333, 1.0, 0.489], ["N", 0.1667, 0.1667, 0.489], ["N", 0.3333, 0.5, 0.489], ["N", 0.5, 0.8333, 0.489], ["N", 0.5, 0.3333, 0.489], ["N", 0.6667, 0.6667, 0.489], ["N", 0.8333, 1.0, 0.489], ["N", 0.6667, 0.1667, 0.489], ["N", 0.8333, 0.5, 0.489], ["N", 0.0, 0.8333, 0.489], ["N", 1.0, 0.3333, 0.489], ["Ga", 0.1667, 0.6667, 0.4459], ["Ga", 0.3333, 1.0, 0.4459], ["Ga", 0.1667, 0.1667, 0.4459], ["Ga", 0.3333, 0.5, 0.4459], ["Ga", 0.5, 0.8333, 0.4459], ["Ga", 0.5, 0.3333, 0.4459], ["Ga", 0.6667, 0.6667, 0.4459], ["Ga", 0.8333, 1.0, 0.4459], ["Ga", 0.6667, 0.1667, 0.4459], ["Ga", 0.8333, 0.5, 0.4459], ["Ga", 0.0, 0.8333, 0.4459], ["Ga", 1.0, 0.3333, 0.4459], ["N", 0.0, 0.5, 0.4319], ["N", 0.1667, 0.8333, 0.4319], ["N", 0.0, 0.0, 0.4319], ["N", 0.1667, 0.3333, 0.4319], ["N", 0.3333, 0.6667, 0.4319], ["N", 0.3333, 0.1667, 0.4319], ["N", 0.5, 0.5, 0.4319], ["N", 0.6667, 0.8333, 0.4319], ["N", 0.5, 0.0, 0.4319], ["N", 0.6667, 0.3333, 0.4319], ["N", 0.8333, 0.6667, 0.4319], ["N", 0.8333, 0.1667, 0.4319], ["Ga", 0.0, 0.5, 0.3888], ["Ga", 0.1667, 0.8333, 0.3888], ["Ga", 0.0, 0.0, 0.3888], ["Ga", 0.1667, 0.3333, 0.3888], ["Ga", 0.3333, 0.6667, 0.3888], ["Ga", 0.3333, 0.1667, 0.3888], ["Ga", 0.5, 0.5, 0.3888], ["Ga", 0.6667, 0.8333, 0.3888], ["Ga", 0.5, 0.0, 0.3888], ["Ga", 0.6667, 0.3333, 0.3888], ["Ga", 0.8333, 0.6667, 0.3888], ["Ga", 0.8333, 0.1667, 0.3888], ["N", 0.1667, 0.6667, 0.3747], ["N", 0.3333, 1.0, 0.3747], ["N", 0.1667, 0.1667, 0.3747], ["N", 0.3333, 0.5, 0.3747], ["N", 0.5, 0.8333, 0.3747], ["N", 0.5, 0.3333, 0.3747], ["N", 0.6667, 0.6667, 0.3747], ["N", 0.8333, 1.0, 0.3747], ["N", 0.6667, 0.1667, 0.3747], ["N", 0.8333, 0.5, 0.3747], ["N", 0.0, 0.8333, 0.3747], ["N", 1.0, 0.3333, 0.3747], ["H", 0.3333, 1.0, 0.3523], ["H", 0.1667, 0.1667, 0.3523], ["H", 0.3333, 0.5, 0.3523], ["H", 0.5, 0.8333, 0.3523], ["H", 0.6667, 0.6667, 0.3523], ["H", 0.6667, 0.1667, 0.3523], ["H", 0.8333, 0.5, 0.3523], ["H", 0.0, 0.8333, 0.3523], ["H", 1.0, 0.3333, 0.3523], ["Ga", 0.9986, 0.4961, 0.0017], ["Ga", 0.1635, 0.827, 0.0002], ["Ga", 0.9986, 0.0011, 0.9987], ["Ga", 0.1689, 0.3291, 0.9963], ["Ga", 0.3306, 0.6647, 0.0015], ["Ga", 0.3319, 0.1628, 0.0017], ["Ga", 0.498, 0.4993, 0.0017], ["Ga", 0.6631, 0.8309, 0.9998], ["Ga", 0.4968, 0.9958, 0.0016], ["Ga", 0.6709, 0.3318, 0.0008], ["Ga", 0.8273, 0.6583, 0.9965], ["Ga", 0.829, 0.1591, 0.9988], ["N", 0.164, 0.6632, 0.0153], ["N", 0.3295, 0.9957, 0.0147], ["N", 0.1678, 0.1667, 0.0142], ["N", 0.3293, 0.4969, 0.0139], ["N", 0.4964, 0.8304, 0.0154], ["N", 0.5018, 0.3309, 0.014], ["N", 0.6679, 0.6649, 0.0133], ["N", 0.8299, 0.9962, 0.0142], ["N", 0.6649, 0.1617, 0.0143], ["N", 0.8344, 0.5013, 0.0146], ["N", 0.9946, 0.8282, 0.0114], ["N", 0.9998, 0.3269, 0.0119], ["Ga", 0.1667, 0.6667, 0.0576], ["Ga", 0.3329, 0.9993, 0.0574], ["Ga", 0.1665, 0.1673, 0.0567], ["Ga", 0.3318, 0.499, 0.0568], ["Ga", 0.5, 0.833, 0.0575], ["Ga", 0.5005, 0.3328, 0.0571], ["Ga", 0.6682, 0.6672, 0.0566], ["Ga", 0.8329, 0.9997, 0.0567], ["Ga", 0.667, 0.1659, 0.0571], ["Ga", 0.8338, 0.5014, 0.0571], ["Ga", 0.9984, 0.8323, 0.0557], ["Ga", 0.0006, 0.3317, 0.0561], ["N", 0.0, 0.5, 0.0712], ["N", 0.1667, 0.8333, 0.0712], ["N", 0.0, 0.0, 0.0712], ["N", 0.1667, 0.3333, 0.0712], ["N", 0.3333, 0.6667, 0.0712], ["N", 0.3333, 0.1667, 0.0712], ["N", 0.5, 0.5, 0.0712], ["N", 0.6667, 0.8333, 0.0712], ["N", 0.5, 0.0, 0.0712], ["N", 0.6667, 0.3333, 0.0712], ["N", 0.8333, 0.6667, 0.0712], ["N", 0.8333, 0.1667, 0.0712], ["Ga", 0.0, 0.5, 0.1143], ["Ga", 0.1667, 0.8333, 0.1143], ["Ga", 0.0, 0.0, 0.1143], ["Ga", 0.1667, 0.3333, 0.1143], ["Ga", 0.3333, 0.6667, 0.1143], ["Ga", 0.3333, 0.1667, 0.1143], ["Ga", 0.5, 0.5, 0.1143], ["Ga", 0.6667, 0.8333, 0.1143], ["Ga", 0.5, 0.0, 0.1143], ["Ga", 0.6667, 0.3333, 0.1143], ["Ga", 0.8333, 0.6667, 0.1143], ["Ga", 0.8333, 0.1667, 0.1143], ["N", 0.1667, 0.6667, 0.1284], ["N", 0.3333, 1.0, 0.1284], ["N", 0.1667, 0.1667, 0.1284], ["N", 0.3333, 0.5, 0.1284], ["N", 0.5, 0.8333, 0.1284], ["N", 0.5, 0.3333, 0.1284], ["N", 0.6667, 0.6667, 0.1284], ["N", 0.8333, 1.0, 0.1284], ["N", 0.6667, 0.1667, 0.1284], ["N", 0.8333, 0.5, 0.1284], ["N", 0.0, 0.8333, 0.1284], ["N", 1.0, 0.3333, 0.1284], ["Ga", 0.1667, 0.6667, 0.1714], ["Ga", 0.3333, 1.0, 0.1714], ["Ga", 0.1667, 0.1667, 0.1714], ["Ga", 0.3333, 0.5, 0.1714], ["Ga", 0.5, 0.8333, 0.1714], ["Ga", 0.5, 0.3333, 0.1714], ["Ga", 0.6667, 0.6667, 0.1714], ["Ga", 0.8333, 1.0, 0.1714], ["Ga", 0.6667, 0.1667, 0.1714], ["Ga", 0.8333, 0.5, 0.1714], ["Ga", 0.0, 0.8333, 0.1714], ["Ga", 1.0, 0.3333, 0.1714], ["N", 0.0, 0.5, 0.1855], ["N", 0.1667, 0.8333, 0.1855], ["N", 0.0, 0.0, 0.1855], ["N", 0.1667, 0.3333, 0.1855], ["N", 0.3333, 0.6667, 0.1855], ["N", 0.3333, 0.1667, 0.1855], ["N", 0.5, 0.5, 0.1855], ["N", 0.6667, 0.8333, 0.1855], ["N", 0.5, 0.0, 0.1855], ["N", 0.6667, 0.3333, 0.1855], ["N", 0.8333, 0.6667, 0.1855], ["N", 0.8333, 0.1667, 0.1855], ["Ga", 0.0, 0.5, 0.2286], ["Ga", 0.1667, 0.8333, 0.2286], ["Ga", 0.0, 0.0, 0.2286], ["Ga", 0.1667, 0.3333, 0.2286], ["Ga", 0.3333, 0.6667, 0.2286], ["Ga", 0.3333, 0.1667, 0.2286], ["Ga", 0.5, 0.5, 0.2286], ["Ga", 0.6667, 0.8333, 0.2286], ["Ga", 0.5, 0.0, 0.2286], ["Ga", 0.6667, 0.3333, 0.2286], ["Ga", 0.8333, 0.6667, 0.2286], ["Ga", 0.8333, 0.1667, 0.2286], ["N", 0.1667, 0.6667, 0.2427], ["N", 0.3333, 1.0, 0.2427], ["N", 0.1667, 0.1667, 0.2427], ["N", 0.3333, 0.5, 0.2427], ["N", 0.5, 0.8333, 0.2427], ["N", 0.5, 0.3333, 0.2427], ["N", 0.6667, 0.6667, 0.2427], ["N", 0.8333, 1.0, 0.2427], ["N", 0.6667, 0.1667, 0.2427], ["N", 0.8333, 0.5, 0.2427], ["N", 0.0, 0.8333, 0.2427], ["N", 1.0, 0.3333, 0.2427], ["H", 0.3333, 1.0, 0.2651], ["H", 0.1667, 0.1667, 0.2651], ["H", 0.3333, 0.5, 0.2651], ["H", 0.5, 0.8333, 0.2651], ["H", 0.6667, 0.6667, 0.2651], ["H", 0.6667, 0.1667, 0.2651], ["H", 0.8333, 0.5, 0.2651], ["H", 0.0, 0.8333, 0.2651], ["H", 1.0, 0.3333, 0.2651], ["O", 0.9024, 0.3789, 0.8086], ["Al", 0.4699, 0.9864, 0.8937], ["O", 0.1861, 0.5436, 0.7538], ["O", 0.8211, 0.935, 0.9122], ["O", 0.507, 0.216, 0.8719], ["Al", 0.3674, 0.3172, 0.9437], ["Al", 0.8584, 0.8337, 0.7395], ["O", 0.9826, 0.5124, 0.656], ["Al", 0.3342, 0.5433, 0.7467], ["O", 0.3364, 0.1221, 0.66], ["O", 0.8079, 0.1399, 0.9572], ["Al", 0.5592, 0.3138, 0.837], ["Al", 0.6137, 0.5885, 0.7758], ["Al", 0.86, 0.0983, 0.7314], ["O", 0.4186, 0.8894, 0.7063], ["O", 0.0179, 0.5222, 0.9614], ["O", 0.975, 0.9102, 0.8187], ["Al", 0.3545, 0.3444, 0.7915], ["Al", 0.9141, 0.748, 0.8387], ["Al", 0.366, 0.3172, 0.7288], ["O", 0.3264, 0.6891, 0.9608], ["Al", 0.9911, 0.6599, 0.6731], ["Al", 0.3997, 0.5525, 0.6778], ["O", 0.5211, 0.7156, 0.699], ["O", 0.2213, 0.5433, 0.9126], ["O", 0.0171, 0.1685, 0.8061], ["O", 0.489, 0.4827, 0.9618], ["O", 0.9317, 0.0077, 0.7505], ["O", 0.6758, 0.9846, 0.7282], ["O", 0.6932, 0.7488, 0.7551], ["O", 0.9206, 0.0419, 0.8604], ["Al", 0.1639, 0.0217, 0.8143], ["O", 0.5072, 0.3347, 0.8007], ["O", 0.9418, 0.1308, 0.697], ["Al", 0.4491, 0.3261, 0.8885], ["O", 0.9928, 0.2233, 0.9131], ["O", 0.4968, 0.9631, 0.8555], ["Al", 0.6981, 0.2772, 0.8822], ["O", 0.338, 0.1528, 0.96], ["Al", 0.8599, 0.967, 0.6777], ["Al", 0.8792, 0.4913, 0.83], ["Al", 0.653, 0.4724, 0.6765], ["Al", 0.5312, 0.1932, 0.7803], ["O", 0.0215, 0.0064, 0.6592], ["O", 0.2133, 0.3377, 0.956], ["O", 0.4768, 0.005, 0.7669], ["O", 0.0872, 0.6616, 0.7056], ["Al", 0.2392, 0.8233, 0.712], ["O", 0.3083, 0.4577, 0.7112], ["O", 0.8155, 0.3732, 0.9119], ["Al", 0.8664, 0.3265, 0.7729], ["Al", 0.8837, 0.0095, 0.8226], ["O", 0.0209, 0.387, 0.7032], ["O", 0.6294, 0.8219, 0.961], ["Al", 0.9006, 0.0665, 0.9371], ["O", 0.4521, 0.236, 0.749], ["O", 0.1566, 0.0382, 0.7756], ["O", 0.454, 0.8237, 0.909], ["O", 0.6025, 0.6237, 0.9045], ["Al", 0.1665, 0.6548, 0.9419], ["O", 0.6921, 0.9004, 0.6584], ["O", 0.5211, 0.5155, 0.6583], ["O", 0.3797, 0.6858, 0.6565], ["Al", 0.8794, 0.3652, 0.6795], ["O", 0.6915, 0.2556, 0.7579], ["O", 0.2111, 0.3831, 0.6596], ["Al", 0.5079, 0.1485, 0.671], ["Al", 0.8743, 0.6, 0.7689], ["O", 0.1889, 0.8276, 0.9596], ["O", 0.0943, 0.3305, 0.8611], ["O", 0.1809, 0.9485, 0.7131], ["O", 0.0047, 0.0402, 0.9608], ["Al", 0.0643, 0.1523, 0.7698], ["O", 0.4379, 0.6463, 0.8595], ["O", 0.5369, 0.3646, 0.9223], ["Al", 0.545, 0.0377, 0.7306], ["O", 0.1302, 0.8195, 0.6593], ["O", 0.7018, 0.5123, 0.7567], ["O", 0.782, 0.4322, 0.6998], ["O", 0.7646, 0.7438, 0.8568], ["O", 0.2508, 0.2052, 0.8228], ["O", 0.2305, 0.2855, 0.76], ["O", 0.5057, 0.9967, 0.6559], ["Al", 0.9373, 0.1978, 0.8753], ["O", 0.8556, 0.6178, 0.8069], ["O", 0.3619, 0.7545, 0.81], ["Al", 0.8773, 0.8885, 0.8822], ["Al", 0.3228, 0.9921, 0.9456], ["Al", 0.0829, 0.7375, 0.8822], ["Al", 0.6361, 0.3482, 0.7301], ["Al", 0.3323, 0.8534, 0.8381], ["O", 0.792, 0.6042, 0.9535], ["O", 0.5712, 0.1714, 0.7067], ["O", 0.568, 0.6329, 0.8091], ["O", 0.5349, 0.4035, 0.7071], ["O", 0.6209, 0.1257, 0.9094], ["O", 0.8189, 0.6273, 0.6601], ["O", 0.0372, 0.6505, 0.9161], ["Al", 0.1706, 0.3612, 0.9179], ["Al", 0.1791, 0.0511, 0.6822], ["O", 0.9316, 0.4923, 0.7547], ["O", 0.7332, 0.4033, 0.8524], ["O", 0.447, 0.4845, 0.7601], ["O", 0.9399, 0.2347, 0.7561], ["O", 0.7773, 0.1879, 0.8631], ["Al", 0.061, 0.5205, 0.7294], ["Al", 0.7293, 0.2235, 0.9381], ["O", 0.5096, 0.4362, 0.8572], ["O", 0.2139, 0.2023, 0.7033], ["O", 0.4754, 0.9808, 0.9601], ["O", 0.3195, 0.976, 0.9081], ["Al", 0.5095, 0.8468, 0.675], ["Al", 0.1261, 0.3028, 0.6939], ["Al", 0.1406, 0.9109, 0.7521], ["O", 0.73, 0.3426, 0.963], ["O", 0.6156, 0.3167, 0.6546], ["Al", 0.5882, 0.6176, 0.8666], ["O", 0.7246, 0.9944, 0.815], ["O", 0.9635, 0.77, 0.7527], ["O", 0.2973, 0.3115, 0.9064], ["Al", 0.5949, 0.7953, 0.7323], ["O", 0.5856, 0.1742, 0.8165], ["O", 0.986, 0.6381, 0.8513], ["Al", 0.1545, 0.2967, 0.8295], ["Al", 0.8802, 0.513, 0.9382], ["Al", 0.4897, 0.8288, 0.947], ["O", 0.2888, 0.4478, 0.811], ["Al", 0.4146, 0.625, 0.8204], ["Al", 0.3678, 0.8189, 0.7732], ["O", 0.2458, 0.9276, 0.8217], ["Al", 0.6549, 0.0786, 0.8346], ["Al", 0.6243, 0.5463, 0.9349], ["O", 0.0134, 0.8495, 0.8753], ["O", 0.8191, 0.221, 0.6571], ["Al", 0.3405, 0.6725, 0.8877], ["O", 0.2286, 0.815, 0.7526], ["O", 0.2464, 0.7477, 0.8696], ["O", 0.8235, 0.8402, 0.7034], ["O", 0.4441, 0.7324, 0.7543]]}, "definitions": "The barrier for holes is the channel's valence edge less the insulator's, and that for electrons is the insulator's conduction edge less the channel's. By our own rule, the glass's valence edge passes over one filled level for every 20 anions, which in oxides usually puts it 0.2 to 0.7 eV under the highest, and with nitrogen can put it further. Its conduction edge passes over up to as many empty levels that are spread over fewer than ten atoms.", "notes_on_the_results": {"known_limit": "Against 12 measured cases on GaN and SiC, ten of this method's conduction edges were within about 0.8 eV, as often high as low. MgO's was about 3 eV too low, and that of an oxide of Al and Ti 1.5 eV too high. So a change in the barrier for electrons between insulators was no better than predicting none. "}, "run_times": ["r²SCAN and HSE06 on the channel's crystal (4 atoms): 11 s on 16 vCPUs (Intel Xeon).", "melt, quench and vibrations of the glass with PET-MAD, 6 runs (125 atoms): 1,840 to 2,189 s each on 4 vCPUs (Intel Xeon).", "r²SCAN relaxation of the glass in the DFT code, 6 runs (125 atoms): 111 to 282 s each on 16 vCPUs (AMD EPYC, Intel Xeon).", "levels of the glass in the DFT code, once with HSE06 and twice with dielectric-dependent PBE0, 6 runs (125 atoms): 141 to 354 s each on 16 vCPUs (AMD EPYC, Intel Xeon).", "melt and quench of the insulator on the channel with PET-MAD, 10 runs (307 atoms): 891 to 2,521 s each on 16 vCPUs (AMD EPYC, Intel Xeon).", "r²SCAN relaxation of the stack in the DFT code, 10 runs (397 atoms): 236 to 641 s each on 16 vCPUs (AMD EPYC, Intel Xeon)."]}